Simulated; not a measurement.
{"formula": "Tl2UI4Br2", "space_group": "C2/m", "property": "electric field gradients and quadrupole couplings", "method": {"name": "r²SCAN+U (U = 1 eV on uranium)", "program": "dft", "known_error": "In our tests on 74 crystals, none a known magnet or with a U, 83 quadrupole couplings lay typically 10% from the measured ones, but small ones can be far off, and in four salts with nearly degenerate d orbitals Fe's Mössbauer splittings were mostly 1.6 to 3 times too large."}, "notes": ["The gradients are for atoms at rest. Vzz is the tensor's principal value of largest size. A coupling is the size of eQVzz/h, for the isotope's tabulated quadrupole moment Q (Stone, IAEA, INDC(NDS)-0833, 2021).", "Spin–orbit coupling is left out, which can move the gradients at and beside Tl, U and I. In our tests it moved some heavy elements' by next to nothing, and Bi's in Bi₂Se₃ by over half.", "We haven't compared a gradient at Tl with measurement, so the known error doesn't cover it.", "The gradients are those of the magnetic state, whose order, uneven filling of the orbitals or slight distortion can give a site a gradient or an asymmetry that the structure's symmetry forbids. Where it makes a site's atoms differ, the largest is given. An NQR line leaves out the hyperfine field of that order, which would split it.", "The remaining notes are on the crystal's structure and ground state.", "The ground state's moments on uranium are the spins alone, without the orbital moments that spin–orbit coupling brings. The real moments on uranium, and their order, may be quite different, or they may vanish.", "In our tests on UO₂, CeO₂ and CeF₃, the gap in r²SCAN+U was about 1 to 3 eV too narrow (against the measured gaps in Chen and Kaltsoyannis, J. Phys. Chem. C 126, 11426, 2022; Lukens et al., Chemical Science, 2023; and Itoh et al., Journal of Luminescence, 2009).", "With spin–orbit coupling a gap in r²SCAN+U is usually too narrow, so it needn't be nearer the real one than the gap without.", "r²SCAN+U can choose the wrong magnetic order, or give one to a crystal that really has none."], "caution": "The crystal's structure or ground state is in some doubt; see the notes after the results.", "structure": {"cell": {"a": 13.484, "b": 8.315, "c": 8.302, "beta": 125.2}, "sites": [["Tl", "4i", 0.2346, 0, 0.7128], ["U", "2a", 0, 0, 0], ["I", "8j", 0.0527, 0.2535, 0.3044], ["Br", "4i", 0.2406, 0, 0.1403]], "relaxed_in": "r²SCAN+U (U = 1 eV on uranium)", "starting_structure": "a calculated one from the Alexandria database"}, "values": {"sites": {"Tl": {"Vzz_1e21_V_per_m2": -1.93, "asymmetry": 0.46}, "U": {"Vzz_1e21_V_per_m2": null}, "I": {"Vzz_1e21_V_per_m2": -8.14, "asymmetry": 0.71, "isotope": "127I", "quadrupole_coupling_size_MHz": 135, "highest_NQR_line_MHz": 37.6}, "Br": {"Vzz_1e21_V_per_m2": 6.19, "asymmetry": 0.19, "Vzz_axis": "at 13° to its shortest bond (to U)", "isotope": "79Br", "quadrupole_coupling_size_MHz": 46.2, "highest_NQR_line_MHz": 23.2}}}, "ground_state": {"method": "r²SCAN+U", "program": "dft", "energy_above_hull_meV_per_atom": 20, "magnetic_order": "ferromagnetic", "kind_of_order_is_decided_in_this_method": false}, "notes_on_the_results": {"notes": ["In 10²¹ V/m², Vzz comes out as −10.8 (asymmetry 0.52) at U. That isn't given as a value, since the f shell may be partly filled, and this calculation can't be relied on for which of its orbitals are filled.", "By Löwdin's projections, Br's p orbital along the axis of Vzz holds 1.70 electrons, and the two across it 1.80 each on average. These counts move charge from anions to cations, so they compare only between sites with like neighbours, and to about 0.03 electron. In our tests an imbalance of under 0.2 electron followed the gradient poorly.", "The remaining notes are on the crystal's structure and ground state.", "The magnetic order is undecided, since the lowest states are too close to rank with confidence. The spins lie 7.9 Å or more apart and hardly couple, so they would be paramagnetic at all but the lowest temperatures.", "The gap depends on the order: in r²SCAN+U and on the same k-points, another state, with opposed spins and no net moment, has a gap that is 0.12 eV wider.", "The electrons with a U may settle in several states, and this is the lowest that a search found in this cell."]}, "run_times": {"this_property": ["r²SCAN+U single point with electric field gradients (9 atoms, 128 k-points, spin-polarised): 52 s on 16 vCPUs (Intel Xeon).", "r²SCAN+U single point (9 atoms, 128 k-points, spin-polarised): 55 s on 16 vCPUs (Intel Xeon).", "Together these used 29 vCPU-minutes."]}}